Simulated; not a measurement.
{"step": "CH3C(CH2)NH2* → CH3C(CH)NH2* + H*", "face": "Co(0001)", "about": "Part of a network of reactions for the thermal atomic layer deposition of Co on itself. The slab was cut from the crystal at rev-vdW-DF2's lattice (a = 2.478, c = 4.003 Å), and is 6.0 Å thick, with its lowest 50% of atoms held. It's a magnet in rev-vdW-DF2, with up to 1.7 μB on an atom, and the learned potentials that proposed its structures take no spin. In rev-vdW-DF2's tests of this slab with Cl, CO and an adatom, a finer k-mesh than the energies' moved an energy of adsorption by up to 0.02 eV (1.2%), a wider cell (where the site was the same) by 0.01 eV (0.7%), and more held layers by 0.02 eV (0.9%), where the percentages are of those energies' mean size. r²SCAN+rVV10 makes the clean slab a stronger magnet than rev-vdW-DF2 does (1.80 μB an atom against 1.67), and can stand apart on it: counted from CH₄ and H₂, it puts a C atom 0.67 eV higher, against at most 0.13 on the pure metals without spin.", "method": "Plane-wave PAW DFT in our DFT code. rev-vdW-DF2 made the structures and vibrations, from starts that learned potentials proposed, and r²SCAN+rVV10, optB88-vdW and RPBE are single points on those structures. optB88-vdW is close kin to rev-vdW-DF2, so their agreement shows little, and RPBE has no dispersion, so it binds large fragments too weakly. A star marks what is adsorbed. Each fragment is alone in its cell on a clean face, where a film that grows is crowded and rough. Energies are electronic, with no zero-point energy unless they say so. The slab is Co64, with its lowest 32 atoms held, in a cell of 0.85 nm² by 22.5 Å, with a dipole correction. Its k-mesh is 2×2 shifted for structures and 3×3 shifted for energies, which are extrapolated from a Gaussian smearing of 0.2 eV. Each energy had a search for lower electronic states. rev-vdW-DF2's also tested for a magnet, and the other methods have spin only where it found one. Wavenumbers are with the slab held still, so by the reduced mass the stretch of a bond to one of its atoms is too low, by up to about half where that atom is much the lighter. Reactants and products are each at their lowest found, and apart, from runs that aren't among those timed here. Free molecules and solids were relaxed in rev-vdW-DF2 too, in cells and meshes of their own, and each method has one cutoff for them and the slab. Atoms count as bonded within 1.22 times the sum of their covalent radii plus 0.1 Å, and hollows of different stacking aren't told apart.", "search": "The learned potential PET-MAD began 18 scans and 40 guesses with the bonds half made, and refined the lowest, which it also tried at 24 other places. Another learned potential climbed from 32 copies of the lowest tops. DFT tried 2 of the lowest paths, and a lower one may exist. Moves between sites and conformers are taken to be faster than the step. One calculator jumped between all these structures, which is the likely cause of any warning on its trajectory's energy.", "known_errors": ["Against 15 barriers of small molecules on Ru, Rh, Ir and NiAl, derived from measurements (three are those of functionals that match molecular beams, one of them RPBE), the mean absolute error was 0.41 eV (46% of the mean size) in rev-vdW-DF2, 0.50 (55%) in r²SCAN+rVV10, 0.35 (39%) in optB88-vdW and 0.16 (18%) in RPBE. On average rev-vdW-DF2 put the 7 from the gas 0.56 eV (77%) too low, the 5 splittings on the surface 0.29 eV (31%) too low and the 3 recombinations 0.28 eV (22%) too high. In rev-vdW-DF2, 29 differences between them of over 0.2 eV (0.87 on average) were 58% off, and 86% had the right sign. So rev-vdW-DF2 missed our pass mark (0.2 eV and 25%, with differences under 50% off and 85% right in sign). RPBE met it. Trends between faces are barely tested. No measured case had a halogen, a precursor or a large ligand, or was on Mo or a silicide.", "A random 162 steps were searched again on PET-MAD alone, about three times as hard and from another seed. In rev-vdW-DF2 its top was over 0.1 eV lower (about 14% of a typical barrier) in 24, and that much higher in 11. Only 10 of the lower ones were converged saddles that lead to the products, and those were at most 0.5 eV lower.", "As a test of the program alone, VASP made r²SCAN+rVV10 single points on the same structures for 1099 steps of smaller fragments without spin. Its barriers differed from our DFT code's by a mean 0.004 eV (0.6% of their mean size), and by at most 0.03."], "outcome": "The top is a saddle that was converged on DFT's forces, with a negative curvature along its mode. DFT relaxations from its two sides gave the structures before and after it. Those could stop at 0.05 eV/Å, so either may be a shelf and no true minimum.", "top_above_the_reactants_eV": {"rev-vdW-DF2": 0.4, "r²SCAN+rVV10": 0.5, "optB88-vdW": 0.45, "RPBE": 0.49, "range": "0.10 eV, 22% of their mean size (0.10 eV without RPBE)"}, "top_above_the_free_molecule_eV": {"rev-vdW-DF2": -1.13, "r²SCAN+rVV10": -1.12, "optB88-vdW": -0.97, "RPBE": 0.36, "range": "1.49 eV, 166% of their mean size (0.16 eV without RPBE)", "signs": "differ, but only by RPBE's"}, "reaction_energy_eV": {"rev-vdW-DF2": -0.18, "r²SCAN+rVV10": -0.17, "optB88-vdW": -0.14, "RPBE": -0.13, "range": "0.05 eV, 32% of their mean size (0.04 eV without RPBE)", "signs": "agree"}, "rates": {"about": "By transition-state theory, at kT/h over the highest in free energy of the top and the two sides, with no tunnelling, diffusion or count of equivalent paths. Where two fragments meet, a constant is per site, and is to be multiplied by both coverages. The adsorbate's atoms vibrate harmonically on a rigid slab, with imaginary modes and those under 50 cm⁻¹ raised to that, which understates the entropy of what is loosely bound.", "°C": [200, 300, 400], "forward": {"rev-vdW-DF2_zero_point_change_to_the_top_eV": -0.14, "rev-vdW-DF2_prefactor_over_the_top_at_300_°C_per_s": "8.3e+12", "log10_rate_constant_per_s": {"rev-vdW-DF2": [10.1, 10.6, 11.0], "r²SCAN+rVV10": [9.0, 9.7, 10.2], "optB88-vdW": [9.5, 10.1, 10.6], "RPBE": [9.1, 9.8, 10.4], "range": [1.1, 0.9, 0.8], "range_without_RPBE": [1.1, 0.9, 0.8]}}, "backward": {"rev-vdW-DF2_zero_point_change_to_the_top_eV": -0.02, "rev-vdW-DF2_prefactor_over_the_top_at_300_°C_per_s": "1.0e+13", "log10_rate_constant_per_s": {"rev-vdW-DF2": [7.0, 8.1, 8.9], "r²SCAN+rVV10": [6.0, 7.3, 8.2], "optB88-vdW": [6.9, 8.0, 8.8], "RPBE": [6.6, 7.8, 8.6], "range": [1.0, 0.8, 0.7], "range_without_RPBE": [1.0, 0.8, 0.7]}}, "from_the_gas": {"about": "Of an ideal gas that is trapped at every collision, and then either leaves or takes this step, on 15 sites a nm².", "collisions_per_site_and_s_at_10_Pa": [11000.0, 9700.0, 9000.0], "log10_chance_per_collision": {"rev-vdW-DF2": [0.0, 0.0, 0.0], "r²SCAN+rVV10": [0.0, 0.0, 0.0], "optB88-vdW": [0.0, 0.0, 0.0], "RPBE": [-8.4, -7.8, -7.4], "range": [8.4, 7.8, 7.4], "range_without_RPBE": [0.0, 0.0, 0.0]}}}, "in_rev-vdW-DF2": {"apart": {"CH3C(CH2)NH2*": "C to 3 Co; C to 1 Co; N to 1 Co", "CH3C(CH)NH2*": "C to 3 Co; C to 1 Co; N to 1 Co", "H*": "H to 3 Co"}, "along_the_path": {"before": {"eV_against_the_top_on_the_structures_mesh": -0.37, "parting_C1–H3_Å": 1.14, "bonded": "C to 3 Co; C to 1 Co; N to 1 Co"}, "top": {"eV_against_the_top_on_the_structures_mesh": 0.0, "parting_C1–H3_Å": 1.63, "bonded": "C to 3 Co; H to 1 Co; C to 1 Co; N to 1 Co"}, "after": {"eV_against_the_top_on_the_structures_mesh": -0.55, "parting_C1–H3_Å": 2.81, "bonded": "C to 3 Co; H to 3 Co; C to 1 Co; N to 1 Co"}}, "at_the_top": {"bonds_to_the_slab_Å": {"C1–Co(s)": [1.92, 2.02, 2.14], "H3–Co(s)": [1.53], "C4–Co(s)": [2.04], "N9–Co(s)": [2.05]}, "own_bonds_Å": {"C1–C4": 1.44, "C4–C5": 1.51, "C4–N9": 1.46}, "bader_charge_e": -0.43, "bader_charges_e": {"C1": -0.38, "C4": 0.2, "C5": 0.03, "N9": -1.01}, "work_function_eV": {"clean": 5.21, "with_it": 3.9}, "d_band_centre_of_the_bonded_atoms_when_clean_eV": -1.39, "moment_of_the_cell_μB": {"clean": 106.89, "with_it": 104.9}, "largest_move_of_a_slab_atom_Å": 0.1, "wavenumbers_cm-1": "809i 119 133 167 229 265 305 347 416 465 496 546 604 777 839 936 964 1005 1038 1119 1186 1325 1352 1421 1432 1552 1775 2726 2895 2974 3019 3288 3395", "structure_Å": "C1 0.00 0.00 1.45; H2 -0.87 -0.48 1.98; H3 -0.38 1.58 1.54; C4 1.28 -0.28 2.03; C5 1.47 -1.28 3.15; H6 0.76 -2.12 3.03; H7 2.48 -1.70 3.14; H8 1.30 -0.80 4.13; N9 2.21 0.85 2.06; H10 3.09 0.61 2.51; H11 1.80 1.68 2.53; Co(s) -1.30 -0.90 0.02; Co(s) 1.19 -0.92 0.10; Co(s) -0.11 1.31 0.06; Co(s) 2.46 1.27 0.07"}}, "notes": ["No barrier was sought between the gas and its adsorbed state."], "run_times": ["a search for a fragment's poses with the learned potential PET-MAD (75 atoms): 441 s on 16 vCPUs (AMD EPYC).", "a search for a step's saddles with the learned potential PET-MAD (75 atoms): 1,290 s on 16 vCPUs (AMD EPYC).", "rev-vdW-DF2 search for a saddle and its ends in our DFT code, with the learned potential PET-MAD choosing the steps (75 atoms): 1,931 s on 16 vCPUs (Intel Xeon).", "rev-vdW-DF2 relaxation of a slab in our DFT code (64 atoms): 82 s on 16 vCPUs (Intel Xeon).", "rev-vdW-DF2 single point on a slab in our DFT code, with a search for lower electronic states, 3 runs (64 to 75 atoms): 138 to 294 s each on 16 vCPUs (Intel Xeon).", "r²SCAN+rVV10 single point on a slab in our DFT code, with a search for lower electronic states, 2 runs (64 to 75 atoms): 241 to 591 s each on 16 vCPUs (AMD EPYC, Intel Xeon).", "optB88-vdW single point on a slab in our DFT code, with a search for lower electronic states, 2 runs (64 to 75 atoms): 277 to 448 s each on 16 vCPUs (Intel Xeon).", "RPBE single point on a slab in our DFT code, with a search for lower electronic states, 2 runs (64 to 75 atoms): 124 to 195 s each on 16 vCPUs (AMD EPYC).", "searches for saddles and their ends with a learned potential, and not DFT (75 atoms): 13 s on one shared H100.", "rev-vdW-DF2 force constants of an adsorbate by finite differences in our DFT code, 2 runs (75 atoms): 787 to 1,355 s each on 16 vCPUs (AMD EPYC, Intel Xeon)."]}